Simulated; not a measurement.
{"material": "amorphous Y₀.₇Pr₀.₃O₁.₅ on monolayer MoS₂", "family": "amorphous insulators on monolayer channels", "design": {"channel": "MoS2", "host": "Y", "guest": "Pr", "share": 0.3, "nitrogen": 0}, "what": "one cell of amorphous Y₀.₇Pr₀.₃O₁.₅", "formula": "Pr12Y28O60", "method": "Quenched from the melt with the learned potential PET-MAD, which also gave the vibrations, and relaxed with its cell in r²SCAN (our DFT code). The gap with vibrations is from one snapshot, so its difference from the gap at rest is noisy. A gap is at Γ. It passes over one filled level for every 20 anions, and up to as many empty ones that are spread over fewer than ten atoms. The optical permittivity is from r²SCAN in VASP.", "check_against_measurements": {"summary": "This method failed its check, against 20 barriers for holes by photoemission on MoS₂ and WS₂ of one or more layers. A change of insulator was 1.31 eV off (root mean square), where 0.5 was allowed and predicting no change gives 1.28. The values were 1.0 eV off, and the worst, one each of TiO₂ and ZnO, 2.5 eV. Three changes of channel on silica were 0.95 eV off, against 0.57. Six conduction edges by internal photoemission were from 0.4 eV too low to 1.4 eV too high. These figures are from before hydrogen was tethered to the anions in the melt. The channel's gap, which the barrier for electrons subtracts, is unchecked, as are the density, the permittivity and the bonds.", "properties": {}}, "known_limit": "Where our DFT code holds a lanthanide's 4f shell in the core, it uses pslibrary's PAW files with an added f projector. That projector was set by agreement with VASP, so a repeat in VASP isn't wholly independent.", "caveats": ["The learned potential treated Pr as La. DFT has Pr with its 4f shell in the core, so the edges leave out any 4f levels.", "By our own rule, a cell is partly crystallised if its cations' strongest Bragg peak is over half a perfect crystal's. Glassy ones have 0.15 to 0.4 of it, and some lie between.", "The hybrid's gaps of these glasses can miss those of real films by about 2 eV either way. Silica's is 9.9 eV against a measured 8.9 (Afanas'ev and Stesmans, 2000)."], "quench_ps": 13.8, "partly_crystallised": false, "density_g_cm3": 5.373, "optical_permittivity_zz": 3.881, "gap_ev": {"r2scan": 4.033, "hse06": 4.994, "dielectric_dependent_pbe0": 5.794, "dielectric_dependent_pbe0_with_vibrations": 5.439}, "cations": {"Pr": {"anions_around": 6.333, "median_bond_angstrom": 2.426}, "Y": {"anions_around": 5.857, "median_bond_angstrom": 2.279}}, "largest_force_left_ev_angstrom": 0.018, "structure_from_learned_potential": {"lattice_angstrom": [[11.723, 0.0, 0.0], [0.0, 11.723, 0.0], [0.0, 0.0, 11.723]], "sites_fractional": [["Pr", 0.2986, 0.2652, 0.5506], ["Pr", 0.5288, 0.8718, 0.2431], ["Pr", 0.9734, 0.2871, 0.7204], ["Y", 0.0666, 0.9871, 0.9396], ["Y", 0.4009, 0.705, 0.5188], ["O", 0.0611, 0.9731, 0.5262], ["O", 0.7179, 0.5136, 0.4084], ["Y", 0.5137, 0.1845, 0.3331], ["O", 0.6337, 0.7552, 0.3594], ["O", 0.9069, 0.0579, 0.0569], ["O", 0.4175, 0.1263, 0.9538], ["O", 0.8197, 0.2859, 0.0548], ["O", 0.8566, 0.8397, 0.2373], ["Pr", 0.736, 0.1433, 0.5543], ["O", 0.3809, 0.818, 0.3572], ["O", 0.5194, 0.1607, 0.5718], ["O", 0.8719, 0.756, 0.46], ["O", 0.9223, 0.5579, 0.1837], ["Y", 0.8763, 0.4496, 0.4974], ["O", 0.7814, 0.2213, 0.7263], ["Y", 0.7234, 0.1231, 0.0093], ["O", 0.2059, 0.5474, 0.1779], ["Pr", 0.8181, 0.8105, 0.0384], ["O", 0.0333, 0.9251, 0.7672], ["Y", 0.697, 0.3797, 0.7939], ["O", 0.7721, 0.9493, 0.5847], ["Y", 0.4923, 0.1782, 0.7713], ["Y", 0.4852, 0.9779, 0.5592], ["O", 0.0579, 0.6997, 0.6597], ["O", 0.6708, 0.2671, 0.4055], ["O", 0.2942, 0.6612, 0.6622], ["O", 0.5923, 0.0029, 0.3879], ["O", 0.8943, 0.2699, 0.5219], ["Y", 0.5882, 0.4009, 0.5234], ["O", 0.5839, 0.496, 0.9264], ["Y", 0.0618, 0.4352, 0.249], ["Y", 0.9634, 0.6954, 0.3094], ["Y", 0.2392, 0.1885, 0.2212], ["O", 0.1317, 0.3441, 0.0841], ["O", 0.5112, 0.5662, 0.5596], ["Y", 0.2806, 0.7099, 0.2304], ["O", 0.8319, 0.6591, 0.9269], ["O", 0.2587, 0.4281, 0.6368], ["O", 0.3988, 0.8203, 0.0979], ["O", 0.9969, 0.4692, 0.6391], ["Y", 0.9933, 0.2272, 0.0531], ["Y", 0.2026, 0.4986, 0.994], ["Y", 0.7643, 0.2849, 0.2432], ["O", 0.1948, 0.3294, 0.347], ["O", 0.0629, 0.1791, 0.8696], ["Y", 0.4964, 0.6614, 0.0065], ["O", 0.1588, 0.1052, 0.0681], ["O", 0.0876, 0.5893, 0.8814], ["Pr", 0.6615, 0.8599, 0.7729], ["O", 0.5137, 0.7842, 0.8744], ["O", 0.4405, 0.349, 0.4236], ["O", 0.8103, 0.7323, 0.7003], ["O", 0.019, 0.8531, 0.0497], ["O", 0.6621, 0.427, 0.1697], ["Y", 0.9438, 0.8484, 0.6171], ["Y", 0.6286, 0.5898, 0.2601], ["Y", 0.1707, 0.0315, 0.682], ["O", 0.397, 0.2919, 0.1989], ["O", 0.1137, 0.0715, 0.2997], ["O", 0.6197, 0.2398, 0.9041], ["O", 0.5277, 0.3586, 0.7013], ["Pr", 0.6952, 0.6705, 0.5486], ["Y", 0.3428, 0.4506, 0.3036], ["Y", 0.1482, 0.5618, 0.5602], ["Y", 0.9925, 0.9647, 0.2043], ["O", 0.5485, 0.806, 0.5966], ["O", 0.2425, 0.9469, 0.8638], ["O", 0.3051, 0.9426, 0.5833], ["O", 0.8723, 0.4255, 0.8528], ["O", 0.1167, 0.8047, 0.2826], ["O", 0.3503, 0.0915, 0.3454], ["O", 0.6301, 0.169, 0.1686], ["O", 0.3279, 0.6192, 0.9208], ["O", 0.4463, 0.5878, 0.2083], ["Y", 0.2518, 0.2039, 0.9188], ["Pr", 0.2174, 0.9391, 0.4049], ["Pr", 0.5132, 0.3347, 0.043], ["Y", 0.4155, 0.9393, 0.926], ["O", 0.5162, 0.9966, 0.7539], ["O", 0.6515, 0.7045, 0.1146], ["O", 0.1158, 0.1899, 0.5865], ["O", 0.2781, 0.6032, 0.4089], ["O", 0.3038, 0.173, 0.7379], ["O", 0.0209, 0.5379, 0.4077], ["Pr", 0.8021, 0.5, 0.0319], ["Pr", 0.189, 0.7418, 0.8085], ["O", 0.9551, 0.2812, 0.2593], ["Pr", 0.4005, 0.5059, 0.7564], ["Y", 0.9273, 0.5937, 0.7746], ["Y", 0.7669, 0.9054, 0.3946], ["Y", 0.0094, 0.1588, 0.4255], ["O", 0.6923, 0.9478, 0.9563], ["O", 0.7441, 0.4764, 0.6343], ["O", 0.3312, 0.3739, 0.9206], ["O", 0.8676, 0.0577, 0.3562]]}, "structure_after_r2scan": {"lattice_angstrom": [[11.662, 0.361, -0.161], [0.361, 11.598, 0.207], [-0.161, 0.207, 11.761]], "sites_fractional": [["Pr", 0.295, 0.2652, 0.5483], ["Pr", 0.5031, 0.9015, 0.2594], ["Pr", 0.9784, 0.2799, 0.7044], ["Y", 0.0657, 0.9968, 0.9236], ["Y", 0.3891, 0.7129, 0.538], ["O", 0.0759, 0.9594, 0.519], ["O", 0.7075, 0.5176, 0.4195], ["Y", 0.5085, 0.1926, 0.3465], ["O", 0.6351, 0.7704, 0.3489], ["O", 0.9313, 0.0881, 0.0324], ["O", 0.4324, 0.11, 0.9408], ["O", 0.8071, 0.2916, 0.071], ["O", 0.8665, 0.8532, 0.2233], ["Pr", 0.7216, 0.1444, 0.5841], ["O", 0.3783, 0.8112, 0.3654], ["O", 0.4827, 0.1626, 0.5532], ["O", 0.8675, 0.7693, 0.4516], ["O", 0.9132, 0.587, 0.1715], ["Y", 0.8778, 0.4369, 0.4798], ["O", 0.7963, 0.2159, 0.7502], ["Y", 0.7329, 0.1096, 0.0198], ["O", 0.1926, 0.5518, 0.1814], ["Pr", 0.8504, 0.7767, 0.0411], ["O", 0.034, 0.9272, 0.7559], ["Y", 0.7051, 0.3726, 0.8044], ["O", 0.8421, 0.0052, 0.5223], ["Y", 0.5057, 0.1651, 0.7746], ["Y", 0.4948, 0.9746, 0.5591], ["O", 0.0479, 0.6901, 0.6627], ["O", 0.6666, 0.2634, 0.4186], ["O", 0.2859, 0.6546, 0.674], ["O", 0.5982, 0.0101, 0.4042], ["O", 0.8815, 0.2532, 0.5363], ["Y", 0.587, 0.4108, 0.5295], ["O", 0.5772, 0.4905, 0.93], ["Y", 0.0507, 0.4361, 0.2525], ["Y", 0.9696, 0.7059, 0.3113], ["Y", 0.2354, 0.1898, 0.2055], ["O", 0.1133, 0.3361, 0.0905], ["O", 0.5094, 0.5717, 0.5809], ["Y", 0.2768, 0.71, 0.2387], ["O", 0.7985, 0.6527, 0.9025], ["O", 0.2615, 0.4201, 0.6508], ["O", 0.3848, 0.8161, 0.1194], ["O", 0.9975, 0.4619, 0.6307], ["Y", 0.9714, 0.2689, 0.9941], ["Y", 0.1984, 0.497, 0.003], ["Y", 0.7644, 0.2643, 0.2562], ["O", 0.198, 0.3307, 0.3419], ["O", 0.0794, 0.1845, 0.8584], ["Y", 0.4845, 0.6603, 0.0165], ["O", 0.2146, 0.0782, 0.0479], ["O", 0.0721, 0.5873, 0.8913], ["Pr", 0.6583, 0.8363, 0.8037], ["O", 0.4931, 0.8085, 0.9023], ["O", 0.4392, 0.361, 0.4298], ["O", 0.807, 0.752, 0.6891], ["O", 0.0281, 0.8579, 0.0362], ["O", 0.6489, 0.4229, 0.1846], ["Y", 0.9456, 0.8519, 0.6084], ["Y", 0.6168, 0.5935, 0.266], ["Y", 0.1839, 0.0163, 0.6727], ["O", 0.3915, 0.2947, 0.2009], ["O", 0.1055, 0.0895, 0.2925], ["O", 0.6246, 0.2295, 0.9122], ["O", 0.5429, 0.3435, 0.7041], ["Pr", 0.6959, 0.679, 0.5442], ["Y", 0.3344, 0.4507, 0.3021], ["Y", 0.1457, 0.5582, 0.5647], ["Y", 0.9963, 0.9801, 0.1862], ["O", 0.5517, 0.7998, 0.6146], ["O", 0.237, 0.931, 0.8507], ["O", 0.3181, 0.9241, 0.5751], ["O", 0.8894, 0.4069, 0.8721], ["O", 0.1172, 0.8194, 0.2816], ["O", 0.3649, 0.0679, 0.3125], ["O", 0.6224, 0.1583, 0.1715], ["O", 0.3195, 0.6155, 0.9271], ["O", 0.4368, 0.5848, 0.2039], ["Y", 0.2637, 0.2019, 0.9042], ["Pr", 0.2216, 0.9462, 0.3933], ["Pr", 0.5203, 0.3258, 0.0542], ["Y", 0.3718, 0.9401, 0.972], ["O", 0.6052, 0.0171, 0.7107], ["O", 0.6576, 0.6707, 0.1044], ["O", 0.1172, 0.1783, 0.5775], ["O", 0.275, 0.6067, 0.4177], ["O", 0.3155, 0.1545, 0.7311], ["O", 0.0203, 0.5422, 0.4064], ["Pr", 0.7731, 0.5044, 0.0433], ["Pr", 0.1739, 0.7358, 0.8125], ["O", 0.922, 0.3321, 0.3242], ["Pr", 0.4014, 0.4976, 0.7666], ["Y", 0.9157, 0.5836, 0.7683], ["Y", 0.7726, 0.9261, 0.3683], ["Y", 0.9838, 0.1292, 0.4396], ["O", 0.7333, 0.9317, 0.9629], ["O", 0.7556, 0.4809, 0.6487], ["O", 0.3328, 0.3692, 0.9288], ["O", 0.8616, 0.0802, 0.2919]]}, "run_times": ["r²SCAN and HSE06 on the channel in our DFT code, 2 runs (3 to 12 atoms): 8 to 30 s each on 16 vCPUs (AMD EPYC, Intel Xeon).", "melt, quench and vibrations of the glass with PET-MAD, 6 runs (100 atoms): 1,886 to 2,289 s each on 4 vCPUs (AMD EPYC).", "r²SCAN relaxation of the glass in our DFT code, 6 runs (100 atoms): 121 to 597 s each on 16 vCPUs (AMD EPYC, Intel Xeon).", "levels of the glass in our DFT code, once with HSE06 and twice with dielectric-dependent PBE0, 6 runs (100 atoms): 239 to 420 s each on 16 vCPUs (AMD EPYC, Intel Xeon).", "melt and quench of the film with PET-MAD, 16 runs (112 atoms): 1,310 to 2,266 s each on 4 vCPUs (AMD EPYC).", "relaxation of the sheet on the film with PET-MAD and D3, 16 runs (148 atoms): 244 to 1,147 s each on 4 vCPUs (AMD EPYC, Intel Xeon).", "r²SCAN+rVV10 relaxation of the stack in our DFT code, 16 runs (148 atoms): 97 to 391 s each on 16 vCPUs (AMD EPYC, Intel Xeon)."]}